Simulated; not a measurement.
{"formula": "La4Ag2Au5", "space_group": "P2/m", "property": "optical response and colour of a metal", "method": {"name": "r²SCAN", "program": "dft", "known_error": "In our tests on 21 metals, its reflectance near 633 nm missed the measured one by 4 percentage points in the median, but by 19 to 28 in copper, TiN and AuAl₂, and in an earlier test by 38 in VN."}, "notes": ["The spectrum is that of independent particles, without local fields or spin–orbit coupling. The free electrons' damping isn't calculated, but taken as 0.1 eV. The transitions between bands are smeared by 0.1 eV, and their lifetimes, which would smooth peaks and dips, are left out.", "A reflectance is a flat surface's at normal incidence, and the colour is that of its mirror reflection in daylight. They and ε are means over polarisations. The film is free-standing and has that mean ε, and the sunlight is AM1.5G. The sphere is far smaller than the wavelength, and a value for a range is a mean over photon energy.", "r²SCAN puts the filled d bands of Au too high, so any transitions from them begin too low, in a true metal by some tenths of an eV. r²SCAN misplaces the f levels of La, so the transitions from or to them are unreliable.", "The lowest plasmon is taken as the first energy at which ε₁ rises through zero with an ε₂ under 2, or under 5 if that zero is sharp. The strongest peak of energy loss can lie far higher. Over 8 eV ε₁ often grazes zero, so the plasmon can be many eV wide, and another zero could have counted. Its energy hasn't been tested against measurement."], "values": {"unscreened_plasma_energy_of_free_electrons_eV": 3.54, "least_unscreened_plasma_energy_over_polarisations_eV": 3.37, "polarisation_of_plasmon_and_onset": "none, as they are those of the mean ε", "lowest_plasmon_eV": 10.68, "interband_onset_eV": null, "reflectance_percent": {"450 nm": 44, "550 nm": 55, "633 nm": 61, "650 nm": 62}, "permittivity_at_633_nm": {"ε1": -7.2, "ε2": 11}, "interband_ε2": {"0.5 eV": 85, "0.75 eV": 52, "1 eV": 37, "1.25 eV": 28, "1.5 eV": 17, "2 eV": 10, "3 eV": 6.2, "5 eV": 6.8}, "plasmonic_quality_−ε1/ε2_at_633_nm": 0.67, "colour_CIELAB": {"L*": 79, "a*": 1, "b*": 11, "C*": 11}, "sunlight_absorbed_by_an_opaque_piece_percent": 37, "daylight_through_a_10_nm_film_percent": 41, "width_of_hyperbolic_range_eV": 0.0, "absorption_of_a_small_sphere_in_water_um2_per_um3": {"400 to 700 nm": 31, "700 to 1350 nm": 5.3}, "mean_interband_ε2_from_800_to_2500_nm": 40}, "structure": {"cell": {"a": 8.09, "b": 3.896, "c": 8.899, "beta": 92.72}, "sites": [["La", "2m", 0.2167, 0, 0.3564], ["La", "2m", 0.2672, 0, 0.8703], ["Ag", "2n", 0.4229, 0.5, 0.6253], ["Au", "1b", 0, 0.5, 0], ["Au", "2n", 0.086, 0.5, 0.6416], ["Au", "2n", 0.3778, 0.5, 0.1199]], "relaxed_in": "r²SCAN", "starting_structure": "a calculated one from the Alexandria database"}, "ground_state": {"method": "r²SCAN", "program": "dft", "energy_above_hull_meV_per_atom": 63, "magnetic_order": "none"}, "notes_on_the_results": {"notes": ["The free electrons' plasma energy is 3.54 eV (3.7 at 11° from c, 3.5 along b and 3.4 at 13° from a). The mean ε₁ first rises through zero at 3.32 eV, but with an ε₂ of 5.8 that is too damped to count as a plasmon. The lowest zero that is sharp, or has little loss, is the plasmon at 10.68 eV.", "Up to 8 eV, the mean ε₂ of the transitions between bands has a local peak of 7.1 at 4.7 eV. It is already over 1 at 0.3 eV, the lowest energy that is looked at, so no onset is given. A clear window, in which it stays under 1 just above the plasmon, is looked for only where the plasmon lies under 5 eV.", "At 633 nm, depending on the polarisation, the reflectance runs from 55 to 64%, a contrast of 9 points.", "Between 0.5 and 5 eV, a small sphere of it in water absorbs with its most prominent peak at 3.08 eV, where its cross-section for each volume is 47 μm² per μm³ and ε is −1.7 + 4.6i for the polarisation that absorbs most. The sphere's plasmon needs ε₁ near −3.5 and a small ε₂.", "From 2.88 eV to 3.86 eV, ε₁ is negative for one polarisation and positive for another, and that is the widest of several such stretches. But to count as hyperbolic it has to be larger in size than ε₂ in both, and no such range is 0.05 eV wide. Within that stretch it comes nearest at 3.35 eV, where ε is −1.1 + 6.2i at 29° from c and 1.2 + 6.7i along b."]}, "run_times": {"this_property": ["r²SCAN single point with independent-particle optics (11 atoms, 216 k-points, 108-point k-mesh for the optics, 217 bands, k·p interpolation between the k-points): 2.1 min on 16 vCPUs (Intel Xeon)."]}}